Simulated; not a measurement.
{"formula": "La4SnBi2", "space_group": "I-42d", "property": "plasma frequency and Fermi velocity", "method": {"name": "r²SCAN+rVV10", "program": "The DFT code and BoltzTraP2 26.3.1", "known_error": "In our tests on 28 metals, its plasma frequencies missed the measured ones by 13% in the median and were mostly too high, most of all in the magnets Fe and FeSn, at 1.7 and 2.6 times the measured."}, "notes": ["BoltzTraP2 interpolated the bands from 349 irreducible k-points. The sums over the Fermi surface are at 300 K, without spin–orbit coupling. The plasma frequency is Drude's, unscreened. All electrons are taken to have one mean free path λ, which isn't calculated. Correlations that make electrons heavier are left out.", "These are the figures of the magnetic order that is given, and can change much with that order."], "caution": "The crystal's structure or ground state is in some doubt; see the notes after the results.", "structure": {"cell": {"a": 9.815, "c": 9.87}, "sites": [["La", "16e", 0.069, 0.1826, 0.3006], ["Sn", "4a", 0, 0, 0], ["Bi", "8d", 0.3783, 0.25, 0.125]], "relaxed_in": "r²SCAN+rVV10", "starting_structure": "a calculated one from the Materials Project"}, "values": {"plasma_frequency_eV": 1.49, "rms_fermi_velocity_1e5_m_per_s": 1.94, "resistivity_times_mean_free_path_1e-16_ohm_m2": 46.4, "lowest_plasma_frequency_eV": 1.38, "highest_plasma_frequency_eV": 1.54, "resistivity_times_mean_free_path_along_best_axis_1e-16_ohm_m2": 43.1, "resistivity_times_mean_free_path_along_worst_axis_1e-16_ohm_m2": 54.6, "spin_polarisation_of_current_percent": 63}, "ground_state": {"method": "r²SCAN+rVV10", "program": "dft", "energy_above_hull_meV_per_atom": 7, "magnetic_order": "ferromagnetic"}, "notes_on_the_results": {"notes": ["The plasma frequency is 1.54 eV in the ab plane and 1.38 along c, with a root mean square of 1.49.", "The resistivity times λ is 43.1 × 10⁻¹⁶ Ω m² in the ab plane and 54.6 along c, with a harmonic mean of 46.4.", "The mean plasma frequency is 1.34 eV for the majority spin and 0.64 eV for the minority spin, which add in squares. In these sums the two spins have 0.61 and 0.15 states per eV and atom, with root-mean-square velocities of 1.96 and 1.87 × 10⁵ m/s. With one relaxation time, the current's spin polarisation is 63%, in favour of the majority spin.", "The remaining notes are on the crystal's structure and ground state.", "DFT often gives a metal weak moments that the real one lacks, so this one's may not be real."]}, "run_times": {"this_property": ["r²SCAN+rVV10 single point with band energies, 7 runs (14 atoms, 192 k-points, spin-polarised): from 60 s (bands at 27 k-points) to 3.9 min (bands at 320 k-points) on 16 vCPUs (AMD EPYC), summing to 19 min.", "BoltzTraP2, band interpolation and Boltzmann transport, 4 runs (14 atoms, 16 bands): from 4 s (59 irreducible k-points) to 6 s (349 irreducible k-points) on 4 vCPUs (AMD EPYC), summing to 19 s.", "Together these used 5.0 vCPU-hours."]}}